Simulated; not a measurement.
{"step": "N(CH3)2* → CH3NCH2* + H*", "face": "Cu(111)", "about": "Part of a network of reactions for the thermal atomic layer deposition of Cu on itself. The slab was cut from the crystal at rev-vdW-DF2's lattice (a = 3.608 Å), and is 6.2 Å thick, with its lowest 50% of atoms held. In rev-vdW-DF2's tests of this slab with Cl, CO and an adatom, a finer k-mesh than the energies' moved an energy of adsorption by up to 0.02 eV (1.4%), a wider cell (where the site was the same) by 0.03 eV (2.2%), and more held layers by 0.04 eV (3.0%), where the percentages are of those energies' mean size.", "method": "Plane-wave PAW DFT in our DFT code. rev-vdW-DF2 made the structures and vibrations, from starts that learned potentials proposed, and r²SCAN+rVV10, optB88-vdW and RPBE are single points on those structures. optB88-vdW is close kin to rev-vdW-DF2, so their agreement shows little, and RPBE has no dispersion, so it binds large fragments too weakly. A star marks what is adsorbed. Each fragment is alone in its cell on a clean face, where a film that grows is crowded and rough. Energies are electronic, with no zero-point energy unless they say so. The slab is Cu64, with its lowest 32 atoms held, in a cell of 0.90 nm² by 22.5 Å, with a dipole correction. Its k-mesh is 2×2 shifted for structures and 4×4 shifted for energies, which are extrapolated from a Gaussian smearing of 0.2 eV. Each energy had a search for lower electronic states. rev-vdW-DF2's also tested for a magnet, and the other methods have spin only where it found one. Wavenumbers are with the slab held still, so by the reduced mass the stretch of a bond to one of its atoms is too low, by up to about half where that atom is much the lighter. Reactants and products are each at their lowest found, and apart, from runs that aren't among those timed here. Atoms count as bonded within 1.22 times the sum of their covalent radii plus 0.1 Å, and hollows of different stacking aren't told apart.", "search": "The learned potential PET-MAD began 18 scans and 40 guesses with the bonds half made, and refined the lowest, which it also tried at 24 other places. Another learned potential climbed from 32 copies of the lowest tops. DFT tried 4 of the lowest paths, and a lower one may exist. Moves between sites and conformers are taken to be faster than the step. One calculator jumped between all these structures, which is the likely cause of any warning on its trajectory's energy.", "known_errors": ["Against 15 barriers of small molecules on Ru, Rh, Ir and NiAl, derived from measurements (three are those of functionals that match molecular beams, one of them RPBE), the mean absolute error was 0.41 eV (46% of the mean size) in rev-vdW-DF2, 0.50 (55%) in r²SCAN+rVV10, 0.35 (39%) in optB88-vdW and 0.16 (18%) in RPBE. On average rev-vdW-DF2 put the 7 from the gas 0.56 eV (77%) too low, the 5 splittings on the surface 0.29 eV (31%) too low and the 3 recombinations 0.28 eV (22%) too high. In rev-vdW-DF2, 29 differences between them of over 0.2 eV (0.87 on average) were 58% off, and 86% had the right sign. So rev-vdW-DF2 missed our pass mark (0.2 eV and 25%, with differences under 50% off and 85% right in sign). RPBE met it. Trends between faces are barely tested. No measured case had a halogen, a precursor or a large ligand, or was on Mo or a silicide.", "A random 162 steps were searched again on PET-MAD alone, about three times as hard and from another seed. In rev-vdW-DF2 its top was over 0.1 eV lower (about 14% of a typical barrier) in 24, and that much higher in 11. Only 10 of the lower ones were converged saddles that lead to the products, and those were at most 0.5 eV lower.", "As a test of the program alone, VASP made r²SCAN+rVV10 single points on the same structures for 1099 steps of smaller fragments without spin. Its barriers differed from our DFT code's by a mean 0.004 eV (0.6% of their mean size), and by at most 0.03."], "outcome": "The top is a saddle that was converged on DFT's forces, with a negative curvature along its mode. DFT relaxations from its two sides gave the structures before and after it. Those could stop at 0.05 eV/Å, so either may be a shelf and no true minimum.", "top_above_the_reactants_eV": {"rev-vdW-DF2": 1.01, "r²SCAN+rVV10": 1.03, "optB88-vdW": 1.05, "RPBE": 1.0, "range": "0.05 eV, 5% of their mean size (0.04 eV without RPBE)"}, "reaction_energy_eV": {"rev-vdW-DF2": 0.18, "r²SCAN+rVV10": 0.2, "optB88-vdW": 0.19, "RPBE": 0.04, "range": "0.16 eV, 105% of their mean size (0.02 eV without RPBE)", "signs": "agree"}, "rates": {"about": "By transition-state theory, at kT/h over the highest in free energy of the top and the two sides, with no tunnelling, diffusion or count of equivalent paths. Where two fragments meet, a constant is per site, and is to be multiplied by both coverages. The adsorbate's atoms vibrate harmonically on a rigid slab, with imaginary modes and those under 50 cm⁻¹ raised to that, which understates the entropy of what is loosely bound.", "°C": [200, 300, 400], "forward": {"rev-vdW-DF2_zero_point_change_to_the_top_eV": -0.18, "rev-vdW-DF2_prefactor_over_the_top_at_300_°C_per_s": "1.9e+13", "log10_rate_constant_per_s": {"rev-vdW-DF2": [4.4, 6.0, 7.2], "r²SCAN+rVV10": [4.1, 5.8, 7.0], "optB88-vdW": [3.9, 5.6, 6.8], "RPBE": [4.4, 6.0, 7.2], "range": [0.5, 0.4, 0.4], "range_without_RPBE": [0.5, 0.4, 0.4]}}, "backward": {"rev-vdW-DF2_zero_point_change_to_the_top_eV": -0.06, "rev-vdW-DF2_prefactor_over_the_top_at_300_°C_per_s": "2.7e+12", "log10_rate_constant_per_s": {"rev-vdW-DF2": [4.3, 5.7, 6.8], "r²SCAN+rVV10": [4.2, 5.7, 6.7], "optB88-vdW": [3.9, 5.5, 6.5], "RPBE": [2.8, 4.5, 5.7], "range": [1.5, 1.2, 1.1], "range_without_RPBE": [0.4, 0.2, 0.3]}}}, "in_rev-vdW-DF2": {"apart": {"N(CH3)2*": "N to 2 Cu", "CH3NCH2*": "N to 1 Cu", "H*": "H to 3 Cu"}, "along_the_path": {"before": {"eV_against_the_top_on_the_structures_mesh": -0.99, "parting_C1–H3_Å": 1.11, "bonded": "N to 2 Cu"}, "top": {"eV_against_the_top_on_the_structures_mesh": 0.0, "parting_C1–H3_Å": 1.56, "bonded": "H to 1 Cu; N to 1 Cu"}, "after": {"eV_against_the_top_on_the_structures_mesh": -0.81, "parting_C1–H3_Å": 3.47, "bonded": "H to 3 Cu; N to 1 Cu"}}, "at_the_top": {"bonds_to_the_slab_Å": {"H3–Cu(s)": [1.73], "N5–Cu(s)": [1.99]}, "own_bonds_Å": {"C1–H2": 1.1, "C1–H4": 1.1, "C1–N5": 1.35, "N5–C6": 1.46, "C6–H7": 1.1, "C6–H8": 1.1, "C6–H9": 1.11}, "bader_charge_e": -0.35, "bader_charges_e": {"C1": 0.42, "H2": 0.04, "H3": -0.15, "H4": 0.04, "N5": -1.04, "C6": 0.32, "H7": 0.01, "H8": 0.01, "H9": 0.0}, "work_function_eV": {"clean": 5.02, "with_it": 4.32}, "d_band_centre_of_the_bonded_atoms_when_clean_eV": -2.44, "largest_move_of_a_slab_atom_Å": 0.21, "wavenumbers_cm-1": "988i 75 82 120 176 204 251 290 500 590 809 937 1057 1068 1118 1189 1247 1313 1379 1413 1423 1447 2804 2924 2927 2998 2999", "structure_Å": "C1 0.00 0.00 2.35; H2 -0.42 -0.48 3.25; H3 -0.90 -0.84 1.40; H4 -0.41 1.00 2.15; N5 1.31 -0.19 2.07; C6 1.91 -1.30 2.80; H7 1.72 -1.21 3.88; H8 3.00 -1.31 2.63; H9 1.51 -2.28 2.47; Cu(s) -0.74 0.16 0.00; Cu(s) 1.89 0.19 0.21"}}, "run_times": ["a search for a fragment's poses with the learned potential PET-MAD (73 atoms): 731 s on 16 vCPUs (Intel Xeon).", "a search for a step's saddles with the learned potential PET-MAD (73 atoms): 1,640 s on 16 vCPUs (Intel Xeon).", "rev-vdW-DF2 search for a saddle and its ends in our DFT code, with the learned potential PET-MAD choosing the steps, 2 runs (73 atoms): 342 to 821 s each on 16 vCPUs (AMD EPYC).", "rev-vdW-DF2 relaxation of a slab in our DFT code (64 atoms): 33 s on 16 vCPUs (AMD EPYC).", "rev-vdW-DF2 single point on a slab in our DFT code, with a search for lower electronic states, 3 runs (64 to 73 atoms): 61 to 432 s each on 16 vCPUs (AMD EPYC, Intel Xeon).", "r²SCAN+rVV10 single point on a slab in our DFT code, with a search for lower electronic states, 2 runs (64 to 73 atoms): 156 to 241 s each on 16 vCPUs (AMD EPYC, Intel Xeon).", "optB88-vdW single point on a slab in our DFT code, with a search for lower electronic states, 2 runs (64 to 73 atoms): 51 to 72 s each on 16 vCPUs (AMD EPYC, Intel Xeon).", "RPBE single point on a slab in our DFT code, with a search for lower electronic states, 2 runs (64 to 73 atoms): 42 to 57 s each on 16 vCPUs (AMD EPYC, Intel Xeon).", "searches for saddles and their ends with a learned potential, and not DFT (73 atoms): 22 s on one shared H100.", "rev-vdW-DF2 force constants of an adsorbate by finite differences in our DFT code, 2 runs (73 atoms): 353 to 449 s each on 16 vCPUs (AMD EPYC, Intel Xeon)."]}